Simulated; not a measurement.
{"formula": "Sr2CuAu6Si", "space_group": "R-3m", "property": "relaxed structure and formation energy", "method": {"name": "r²SCAN", "program": "dft", "known_error": "On alloys and other crystals with few anions or none in our tests, it missed measured formation enthalpies by 0.05 eV per atom and volumes by 1.5% on average. Its competing phases and elements may have used any of our builds. Put on one zero, their energies agreed within 0.13 meV per atom in nine of ten, but about one magnetic run in fifty ended in another state."}, "notes": ["A learned potential took the relaxation's first steps, and DFT finished it. No distortion of lower symmetry was looked for, except any that an order of spins or orbitals brings, so the crystal may be unstable against one.", "The values with spin–orbit coupling rest on a further run, with no atom moved. All the others leave it out.", "The hull is built from a list of measured and predicted phases of these elements, in the same method. Most of those were relaxed by a learned potential and then loosely by DFT, which in a few left the potential's cell as it was.", "In our tests the cohesive energies of 22 transition metals missed by 0.4 eV per atom on average, and a compound carries its elements' errors in proportion.", "The states at the Fermi level are averaged over about 0.1 eV.", "The formation energy is relative to fcc Sr (ferromagnetic in r²SCAN, unlike the real metal; the moments lower that metal by about 8 meV per Sr atom), fcc Cu, fcc Au and diamond Si.", "Our list of phases has no other structure of this formula, so none was compared."], "structure": {"cell": {"a": 6.645, "c": 17.59}, "sites": [["Sr", "6c", 0, 0, 0.2818], ["Cu", "3a", 0, 0, 0], ["Au", "18h", 0.1435, 0.8565, 0.1077], ["Si", "3b", 0, 0, 0.5]], "relaxed_in": "r²SCAN", "before_relaxation": {"source": "a calculated one from the Alexandria database", "space_group": "C2/m", "cell": {"a": 11.687, "b": 6.635, "c": 7.161, "beta": 123.15}, "sites": [["Sr", "4i", 0.2803, 0, 0.8414], ["Cu", "2a", 0, 0, 0], ["Au", "4i", 0.2513, 0, 0.3156], ["Au", "8j", 0.0361, 0.2167, 0.3221], ["Si", "2d", 0, 0.5, 0.5]]}}, "values": {"formation_energy_eV_per_atom": -0.486, "energy_above_hull_meV_per_atom": 72, "cohesive_energy_eV_per_atom": 3.76, "band_gap_eV": 0.0, "states_at_fermi_level_per_eV_per_atom": 0.36, "unenhanced_sommerfeld_coefficient_mJ_per_K2_per_mol_of_atoms": 0.85, "density_g_per_cm3": 10.73, "volume_Å3_per_atom": 22.42, "magnetic_order": "none", "formation_energy_with_spin_orbit_eV_per_atom": -0.49, "band_gap_with_spin_orbit_eV": 0.0, "states_at_fermi_level_with_spin_orbit_per_eV_per_atom": 0.37, "dimensions_of_bonding": 3, "is_polar": false, "nearest_neighbours_Å": {"Au–Si": 2.42, "Cu–Au": 2.51, "Sr–Au": 3.48}, "neighbours": {"Sr": "12 Au (9 at 3.48 and 3 at 3.55 Å)", "Cu": "6 Au at 2.51 Å", "Au": "1 Si at 2.42 Å, 1 Cu at 2.51 Å (Si–Au–Cu 156°), 4 Au (2 at 2.86 and 2 at 3.01 Å) and 4 Sr (3 at 3.48 and 1 at 3.55 Å)", "Si": "6 Au at 2.42 Å [octahedron, angles 77 to 103°]"}, "shortest_distances_of_other_pairs_Å": {"Sr–Si": 3.84, "Sr–Cu": 3.94}, "lowest_mixture_of_other_formulas": [{"formula": "SrAu3Si", "space_group": "P4/nmm", "share_of_atoms": 0.5, "formation_energy_eV_per_atom": -0.606, "structure_is_by_analogy": true}, {"formula": "SrAu5", "space_group": "P6/mmm", "share_of_atoms": 0.2, "formation_energy_eV_per_atom": -0.482, "structure_is_from": "the Materials Project"}, {"formula": "SrAu2", "space_group": "Imma", "share_of_atoms": 0.2, "formation_energy_eV_per_atom": -0.793, "structure_is_from": "the Materials Project"}, {"formula": "Cu", "share_of_atoms": 0.1}], "energy_above_that_mixture_meV_per_atom": 72}, "notes_on_the_results": {"notes": ["The crystal's relaxation began in space group C2/m with 10 atoms in the primitive cell, and ended within 0.03 Å of the higher symmetry of space group R-3m.", "No lower state came from starting with parallel spins."]}, "run_times": {"relaxation_and_ground_state": ["The learned potential PET-MAD, first guess at the structure, which DFT may not use (10 atoms): 17 s on 4 vCPUs (AMD EPYC).", "r²SCAN single point, 2 runs (10 atoms): 18 s (144 k-points, light settings) and 28 s (48 k-points, spin-polarised) on 4 vCPUs (Intel Xeon).", "r²SCAN single point, 2 runs (10 atoms, 144 k-points, spin-polarised, light settings): 5 to 9 s each on 16 vCPUs (AMD EPYC).", "r²SCAN relaxation, 2 runs (10 atoms): 18 s (180 k-points, 6 steps) and 27 s (384 k-points, 4 steps) on 16 vCPUs (Intel Xeon).", "r²SCAN single point with band energies (10 atoms, 192 k-points, bands at 290 k-points): 90 s on 16 vCPUs (Intel Xeon).", "r²SCAN single point with density of states (10 atoms, 84 k-points, 672-point k-mesh for the density of states): 10 s on 16 vCPUs (AMD EPYC).", "r²SCAN+SOC single point with density of states (10 atoms, 84 k-points, 672-point k-mesh for the density of states): 28 s on 16 vCPUs (AMD EPYC).", "Together these used 54 vCPU-minutes."]}}